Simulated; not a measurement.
{"formula": "RuAgZn", "space_group": "P4/nmm", "property": "Bader charges", "method": {"name": "r²SCAN, with Bader's analysis of the density", "program": "our DFT code", "known_error": "In our tests on over 100 crystals, our DFT code's and VASP's mean charges of an element differed by 0.01 e in the median, and by about 0.3 e at most, in perchlorates, where our DFT code's match a calculation with all the electrons."}, "notes": ["A Bader charge is not an oxidation state: in a salt it's usually smaller, and in an alloy it also counts how the atoms share the space.", "Our own script averages the atoms' charges, and gives any maximum of the density on a bond between two like atoms of a non-metal or metalloid to those atoms.", "Electrons between the atoms, as in an electride, count as an atom's unless the density has a maximum there."], "structure": {"origin_choice": 2, "cell": {"a": 2.8, "c": 11.32}, "sites": [["Ru", "2c", 0.25, 0.25, 0.0718], ["Ag", "2c", 0.25, 0.25, 0.404], ["Zn", "2c", 0.25, 0.25, 0.77]], "relaxed_in": "r²SCAN", "starting_structure": "a calculated one from the Alexandria database"}, "values": {"mean_charges_e": {"Ru": -0.15, "Ag": -0.11, "Zn": 0.26}, "mean_basin_volumes_Å3": {"Ru": 14.8, "Ag": 17.1, "Zn": 12.4}}, "ground_state": {"method": "r²SCAN", "program": "our DFT code", "energy_above_hull_meV_per_atom": 25, "magnetic_order": "none"}, "run_times": {"this_property": ["Our DFT code, r²SCAN single point with Bader charges (6 atoms, 972 k-points): 18 s on 4 vCPUs (AMD EPYC)."]}}